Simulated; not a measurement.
{"formula": "BiCo3O8", "space_group": "P2_1", "property": "effective masses", "method": {"name": "r²SCAN+U without spin–orbit coupling or phonons, as the bare bands' conductivity masses, averaged over each edge's carriers at 300 K", "program": "The DFT code and BoltzTraP2 26.3.1"}, "notes": ["A carrier's mass is the harmonic mean over directions.", "The distance to the next band is the least at one k-point, among the states within 0.1 eV of the edge.", "Spin–orbit coupling on its heavy atoms can change the masses markedly.", "The moments are held in their order, which a real crystal may have lost at 300 K. Another order, even of nearly the same energy, can halve or double a heavy mass.", "These masses can depend strongly on the U, and with the same U two codes differed by a quarter in one of our tests. Real carriers in such a crystal may hop as small polarons, which are left out.", "Coordinates of k are in the reciprocal axes of the conventional cell.", "The remaining notes are on the crystal's structure and ground state.", "In our tests on oxides, the gap in r²SCAN with a U missed measured ones by 0.5 eV on average, and was about as often too wide as too narrow.", "r²SCAN+U can choose the wrong magnetic order, or give one to a crystal that really has none."], "caution": "Some of these results are doubtful; see the notes after them.", "values": {"electron_mass_mₑ": 16, "electron_masses_by_direction_mₑ": {"at 14° from the normal to the bc plane": 13, "along b": 13, "at 14° from c": 29}, "electron_density_of_states_mass_mₑ": 7.7, "effective_density_of_conduction_states_at_300_K_per_cm3": 5.4e+20, "conduction_bottom_at": "zone-boundary point k = (0.5, 0.5, −0.5)", "distance_to_the_next_conduction_band_of_its_spin_eV": 0.09, "hole_mass_mₑ": 19, "hole_masses_by_direction_mₑ": {"along c": 11, "along b": 22, "along a": 44}, "hole_density_of_states_mass_mₑ": 11, "effective_density_of_valence_states_at_300_K_per_cm3": 8.6e+20, "valence_top_at": "Γ", "distance_to_the_next_valence_band_of_its_spin_eV": 0.01}, "structure": {"cell": {"a": 8.228, "b": 8.207, "c": 8.278, "beta": 90.16}, "sites": [["Bi", "2a", 0.122, 0, 0.1277], ["Bi", "2a", 0.3725, 0.7492, 0.621], ["Co", "2a", 0.1019, 0.7222, 0.3729], ["Co", "2a", 0.1244, 0.4787, 0.6036], ["Co", "2a", 0.1465, 0.2476, 0.8522], ["Co", "2a", 0.3531, 0.4984, 0.3526], ["Co", "2a", 0.3754, 0.2712, 0.1042], ["Co", "2a", 0.3963, 0.0179, 0.8769], ["O", "2a", 0.0778, 0.7363, 0.1424], ["O", "2a", 0.1048, 0.9533, 0.3811], ["O", "2a", 0.1129, 0.7063, 0.5996], ["O", "2a", 0.1223, 0.2475, 0.6327], ["O", "2a", 0.1237, 0.5029, 0.3773], ["O", "2a", 0.1354, 0.4754, 0.8324], ["O", "2a", 0.1461, 0.2592, 0.0804], ["O", "2a", 0.1694, 0.016, 0.8688], ["O", "2a", 0.3281, 0.7268, 0.3617], ["O", "2a", 0.3513, 0.4906, 0.5792], ["O", "2a", 0.3662, 0.2688, 0.3278], ["O", "2a", 0.3728, 0.2439, 0.8795], ["O", "2a", 0.3808, 0.4935, 0.1219], ["O", "2a", 0.383, 0.0434, 0.1057], ["O", "2a", 0.3954, 0.7924, 0.8852], ["O", "2a", 0.4176, 0.0075, 0.651]], "relaxed_in": "r²SCAN+U (U = 2.3 eV on Co)", "starting_structure": "a calculated one from the Materials Project"}, "ground_state": {"method": "r²SCAN+U", "program": "dft", "energy_above_hull_meV_per_atom": 189, "magnetic_order": "antiferromagnetic"}, "notes_on_the_results": {"notes": ["The gap of these bands, 1.09 eV, is well under HSE06's, 2.06, but HSE06 can overstate the gaps of such compounds, so either may be the nearer.", "The remaining notes are on the crystal's structure and ground state.", "The crystal's structure is within 0.1 Å of space group P4_1.", "Another structure of this formula, one from the Materials Project in space group P4_32_12, lies 6 meV per atom below the crystal."], "on_the_method": {"known_error": "We have no test on magnets or on bands as narrow as its electrons' and holes', whose masses depend strongly on the functional and the U, and whose real carriers often hop as small polarons."}}, "run_times": {"this_property": ["r²SCAN+U single point with band energies, 7 runs (48 atoms, 90 k-points, spin-polarised): from 1.9 min (bands at 50 k-points) to 16 min (bands at 160 k-points) on 16 vCPUs, summing to 60 min.", "BoltzTraP2, band interpolation and Boltzmann transport (48 atoms, 28 bands, 305 irreducible k-points): 5 s on 4 vCPUs (AMD EPYC).", "Together these used 16 vCPU-hours."]}}